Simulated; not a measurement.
{"material": "Fm-3m HfB₁₂(110) on Fm-3m Pt(111)", "family": "joints between two conductors", "design": {"substrate": "Pt", "film": "HfB12", "fit": 1}, "method": "One abrupt interface between two stoichiometric slabs in vacuum, at 0 K, with the film strained to the substrate. Indices are on the axes of each space group's standard setting. Each crystal was relaxed beforehand in r²SCAN+rVV10 in VASP. The learned potential PET-MAD ranked its faces and endings, and with D3 chose the arrangement, and but for magnetic metals and some other magnets set the film's thinning and inner displacements and each slab's far face, which DFT holds as they are. r²SCAN+rVV10 in our DFT code (PAW, 480 eV, dipole correction) relaxed up to 6 Å on each side of the interface, and the same atoms of each slab alone, for up to three pairs of endings. The values are those of the pair with the highest work of separation less the cost of its two cuts, which is the potential's less what the bare slabs gain in DFT.", "check_against_measurements": {"summary": "The works were compared with published values for 30 pairs. The 6 pairs of solid elements, whose values rest on estimated surface energies, were 0.27 J/m² off (root mean square), but the 24 of a metal on a carbide, nitride or boride, mostly measured as liquid drops and then raised by 28% (the median by which the solid metals' calculated surface energies exceed their liquids' measured surface tensions), were 1.3 J/m² too high on average, and their differences hardly beat predicting none (1.15 against 1.26 J/m²). The work functions of 41 faces, nearly all of elements, were 0.31 eV off, and 0.11 eV too low on average. Works between other compounds, and the distance, are unchecked. About a fifth of the library was added after this comparison: most of its magnets, ordered alloys and semimetals, every crystal of over 24 atoms, and those with Pr, Nd or a noble gas.", "properties": {"work of separation": {"bar": "missed, with an error in a change of 1.18 J/m², against a bar of 0.45 and 1.44 for predicting no change", "least_change_taken_as_resolved": "1.45 J/m²"}, "contact potential": {"bar": "missed, with an error in a change of 0.41 eV, against a bar of 0.30 and 0.82 for predicting no change", "least_change_taken_as_resolved": "0.45 eV"}}}, "warnings": ["Nothing tests how far the two crystals would react in time, or whether this interface could be grown. Other faces, endings or oxygen contents can give very different values."], "caution": "Some of these results are doubtful; see the notes after them.", "substrate": {"formula": "Pt", "space_group": "Fm-3m", "lattice_lengths_A": [3.935, 3.935, 3.935], "face": "(111)", "cells_in_the_ending": 1, "outer_planes_before_relaxing": "Pt, Pt at 2.3 Å", "bare_work_function_eV": 5.85}, "film": {"formula": "HfB12", "space_group": "Fm-3m", "lattice_lengths_A": [7.364, 7.364, 7.364], "face": "(110)", "cells_in_the_ending": 1, "outer_planes_before_relaxing": "B₅, HfB₂ at 0.9 Å, B₅ at 1.8 Å, B₅ at 2.6 Å", "on_the_relaxed_bare_face": "each element's outermost atom lies at a depth of 0.0 Å for B and 1.6 Å for Hf", "note": "The lattice lengths are the unstrained crystal's, and the bare levels the strained film's.", "bare_work_function_eV": 4.64}, "fit": "3 cells of HfB₁₂(110) on 17 of Pt(111), with [001] along [2-31], in 114.0 Å² and 258 atoms; the film is strained by +1.3% and −2.2% in the plane and +0.2% along its normal", "values": {"work_of_separation_J_per_m2": 4.71, "shortest_distance_across_A": 2.0, "contact_potential_eV": -1.2}, "standard_errors": {}, "definitions": {"work_of_separation_J_per_m2": "The energy to part the interface into two relaxed slabs, with the film still strained.", "shortest_distance_across_A": "The shortest distance between an atom of the substrate and one of the film.", "contact_potential_eV": "The film's work function less the substrate's, on the bare faces that join."}, "search": ["the learned potential PET-MAD, with D3's dispersion, relaxed 30 placings of 3 pairs of endings, and has a work of separation of 5.12 J/m² for this one", "HfB₁₂ ends, before relaxing and in one cell of its face, in B₅, HfB₂ at 0.9 Å, B₅ at 1.8 Å, B₅ at 2.6 Å"], "other_endings": ["in the same DFT with HfB₁₂ ending in HfB₂, B₅ at 0.9 Å, B₅ at 1.7 Å, HfB₂ at 2.6 Å, which ranks 0.21 J/m² behind: contact potential −1.46 eV and work of separation 4.71 J/m², with a bare work function of 4.39 eV for HfB₁₂ and B–Pt nearest across (its joined cell's furthest atom, of Pt, moved 1.54 Å; less sure, for a rearranged joined cell)", "in the same DFT with HfB₁₂ ending in B₅, B₅ at 0.9 Å, HfB₂ at 1.8 Å, B₅ at 2.6 Å, which ranks 0.48 J/m² behind: contact potential −0.68 eV and work of separation 4.10 J/m², with a bare work function of 5.17 eV for HfB₁₂ and B–Pt nearest across (its joined cell's furthest atom, of Pt, moved 0.77 Å)"], "bonding": "shortest distance across 2.00 Å (B–Pt, the film's atom first); contacts within 1.17 times their covalent radii and 0.7 Å of both atoms' shortest: B–Pt 36.0 per nm² at 2.00–2.57 Å", "structure": {"cell_A": [[-1.391, 7.23, 0.0], [-15.305, -2.41, 0.0], [0.0, 0.0, 36.0]], "symbols": "Pt Pt Pt Pt Pt Pt Pt Pt Pt Pt Pt Pt Pt Pt Pt Pt Pt Pt Pt Pt Pt Pt Pt Pt Pt Pt Pt Pt Pt Pt Pt Pt Pt Pt Pt Pt Pt Pt Pt Pt Pt Pt Pt Pt Pt Pt Pt Pt Pt Pt Pt Pt Pt Pt Pt Pt Pt Pt Pt Pt Pt Pt Pt Pt Pt Pt Pt Pt Pt Pt Pt Pt Pt Pt Pt Pt Pt Pt Pt Pt Pt Pt Pt Pt Pt Pt Pt Pt Pt Pt Pt Pt Pt Pt Pt Pt Pt Pt Pt Pt Pt Pt B B B B B Hf B B B B B B B B B B B B Hf B B B B B B B B B B B B Hf B B B B B B B B B B B B Hf B B B B B B B B B B B B Hf B B B B B B B B B B B B Hf B B B B B B B B B B B B Hf B B B B B B B B B B B B Hf B B B B B B B B B B B B Hf B B B B B B B B B B B B Hf B B B B B B B B B B B B Hf B B B B B B B B B B B B Hf B B B B B B B", "substrate_atoms": 102, "positions_from_the_learned_potential_A": [[-12.52, 0.81, 6.57], [-13.91, 1.61, 8.87], [-11.13, -0.0, 11.12], [-12.53, 0.81, 13.35], [-13.96, 1.63, 15.61], [-13.93, 0.16, 18.17], [-13.91, 3.22, 6.57], [-15.3, 4.02, 8.87], [-12.52, 2.41, 11.12], [-13.94, 3.23, 13.34], [-15.31, 4.09, 15.64], [-15.34, 2.69, 17.96], [-9.74, 0.81, 6.57], [-11.13, 1.61, 8.87], [-8.35, -0.0, 11.12], [-9.69, 0.78, 13.36], [-11.12, 1.59, 15.56], [-11.08, 0.1, 17.94], [-11.13, 3.22, 6.57], [-12.52, 4.02, 8.87], [-9.74, 2.41, 11.12], [-11.11, 3.21, 13.34], [-12.54, 4.02, 15.58], [-12.6, 2.37, 17.87], [-11.13, -1.6, 6.57], [-12.52, -0.8, 8.87], [-11.13, 4.82, 11.12], [-11.12, -1.6, 13.36], [-12.53, -0.78, 15.67], [-13.75, 5.04, 18.11], [-6.96, 0.81, 6.57], [-8.35, 1.61, 8.87], [-5.57, -0.0, 11.12], [-6.9, 0.77, 13.39], [-8.25, 1.5, 15.65], [-8.43, -0.22, 18.15], [-8.35, 3.22, 6.57], [-9.74, 4.02, 8.87], [-6.96, 2.41, 11.12], [-8.28, 3.18, 13.37], [-9.67, 3.96, 15.6], [-9.65, 2.25, 17.83], [-9.74, 5.63, 6.57], [-9.74, -0.8, 8.87], [-8.35, 4.82, 11.12], [-9.69, 5.6, 13.38], [-9.69, -0.85, 15.65], [-11.09, 4.63, 17.85], [-4.17, 0.81, 6.57], [-5.56, 1.61, 8.87], [-2.78, -0.0, 11.12], [-4.16, 0.78, 13.41], [-5.49, 1.52, 15.74], [-5.6, -0.14, 18.19], [-5.56, 3.22, 6.57], [-6.96, 4.02, 8.87], [-4.17, 2.41, 11.12], [-5.53, 3.19, 13.41], [-6.91, 3.93, 15.75], [-6.96, 2.17, 18.07], [-6.96, 5.63, 6.57], [-6.96, -0.8, 8.87], [-5.57, 4.82, 11.12], [-6.92, 5.59, 13.4], [-6.9, -0.89, 15.77], [-8.34, 4.58, 18.15], [-1.39, 0.81, 6.57], [-2.78, 1.61, 8.87], [-0.0, -0.0, 11.12], [-1.41, 0.81, 13.38], [-2.76, 1.61, 15.73], [-2.71, -0.02, 18.01], [-2.78, 3.22, 6.57], [-4.17, 4.02, 8.87], [-1.39, 2.41, 11.12], [-2.8, 3.21, 13.4], [-4.14, 3.98, 15.79], [-4.09, 2.25, 18.21], [-4.17, 5.63, 6.57], [-5.56, 6.43, 8.87], [-2.78, 4.82, 11.12], [-4.17, 5.6, 13.4], [-5.55, 6.35, 15.76], [-5.63, 4.67, 18.09], [-13.91, -1.6, 6.57], [-15.3, -0.8, 8.87], [-13.91, 4.82, 11.12], [-13.93, -1.58, 13.37], [-15.32, -0.74, 15.66], [-15.31, -2.15, 18.0], [-15.3, 0.81, 6.57], [-1.39, 4.02, 8.87], [-13.91, -0.0, 11.12], [-15.35, 0.82, 13.35], [-1.4, 4.06, 15.71], [-1.33, 2.56, 18.1], [-1.39, 5.63, 6.57], [-2.78, 6.43, 8.87], [-15.31, 2.41, 11.12], [-1.42, 5.63, 13.37], [-2.77, 6.43, 15.69], [-2.74, 4.89, 18.21], [-7.29, 1.58, 28.95], [-7.16, 5.83, 29.41], [-6.93, -0.33, 28.94], [-6.67, 3.03, 29.43], [-6.16, 4.56, 29.19], [-8.03, 4.25, 27.75], [-8.85, 0.35, 28.43], [-5.55, 0.87, 28.46], [-5.52, 4.62, 27.5], [-6.19, -0.41, 27.28], [-8.34, 1.68, 27.41], [-6.63, 1.92, 27.31], [-7.88, -0.73, 27.41], [-6.54, 5.74, 26.46], [-9.46, 2.74, 26.57], [-6.08, 3.26, 26.48], [-9.91, 5.17, 26.57], [-7.32, 0.61, 26.38], [-4.76, 1.02, 25.61], [-7.18, 4.35, 25.54], [-8.85, 4.1, 25.54], [-7.32, 0.61, 24.74], [-9.47, 2.7, 24.74], [-6.56, 5.72, 24.69], [-9.95, 5.21, 24.75], [-6.09, 3.25, 24.71], [-8.43, 1.69, 23.92], [-6.24, -0.5, 23.9], [-7.96, -0.76, 23.87], [-6.73, 1.99, 23.88], [-5.39, 4.64, 23.81], [-8.07, 4.23, 23.12], [-9.06, 0.33, 23.04], [-5.63, 0.89, 23.06], [-5.24, 4.68, 22.1], [-6.25, -0.52, 22.15], [-8.4, 1.71, 22.15], [-6.68, 2.01, 22.14], [-7.98, -0.73, 22.1], [-6.63, 5.59, 21.35], [-9.39, 2.8, 21.34], [-6.16, 3.34, 21.29], [-9.97, 5.23, 21.19], [-7.29, 0.64, 21.21], [-4.89, 1.04, 20.72], [-7.19, 4.38, 20.23], [-8.88, 4.11, 20.26], [-7.15, 0.67, 19.5], [-9.82, 2.61, 19.78], [-6.28, 5.92, 19.74], [-9.91, 5.34, 19.45], [-5.95, 3.16, 19.6], [-12.39, 0.78, 28.95], [-12.27, 5.03, 29.41], [-12.03, -1.13, 28.94], [-11.77, 2.22, 29.43], [-11.26, 3.75, 29.19], [-13.13, 3.45, 27.75], [-13.95, -0.45, 28.43], [-10.65, 0.07, 28.46], [-10.62, 3.82, 27.5], [-11.29, -1.21, 27.28], [-13.44, 0.88, 27.41], [-11.73, 1.11, 27.31], [-12.98, -1.53, 27.41], [-11.64, 4.93, 26.46], [-14.56, 1.94, 26.57], [-11.19, 2.45, 26.48], [-15.01, 4.37, 26.57], [-12.42, -0.2, 26.38], [-9.86, 0.21, 25.61], [-12.28, 3.54, 25.54], [-13.95, 3.3, 25.54], [-12.42, -0.2, 24.74], [-14.57, 1.89, 24.74], [-11.67, 4.92, 24.69], [-15.05, 4.41, 24.75], [-11.19, 2.45, 24.71], [-13.54, 0.88, 23.87], [-11.34, -1.29, 23.89], [-13.05, -1.59, 23.83], [-11.84, 1.22, 23.79], [-10.58, 3.83, 23.8], [-13.1, 3.46, 23.26], [-14.19, -0.51, 23.05], [-10.71, 0.11, 23.08], [-10.72, 3.82, 22.08], [-11.37, -1.23, 22.15], [-13.5, 0.75, 22.07], [-11.72, 1.08, 21.99], [-13.15, -1.49, 22.03], [-11.69, 5.1, 21.24], [-14.57, 1.68, 21.18], [-11.03, 2.36, 21.05], [-15.19, 4.44, 21.11], [-12.39, -0.25, 21.1], [-9.81, 0.17, 20.68], [-12.28, 3.56, 20.89], [-13.93, 3.21, 20.9], [-12.37, -0.46, 19.43], [-14.08, 2.04, 19.49], [-12.19, 4.74, 19.61], [-14.67, 3.94, 19.54], [-11.48, 3.01, 19.43], [-2.19, 2.38, 28.95], [-2.06, 6.63, 29.41], [-1.83, 0.48, 28.94], [-1.57, 3.83, 29.43], [-1.06, 5.36, 29.19], [-2.92, 5.05, 27.75], [-3.75, 1.16, 28.43], [-0.45, 1.67, 28.46], [-15.73, 3.02, 27.5], [-1.08, 0.4, 27.28], [-3.24, 2.48, 27.41], [-1.53, 2.72, 27.31], [-2.77, 0.08, 27.41], [-1.44, 6.54, 26.46], [-4.36, 3.55, 26.57], [-0.98, 4.06, 26.48], [-4.81, 5.98, 26.57], [-2.21, 1.41, 26.38], [-14.96, -0.59, 25.61], [-2.08, 5.15, 25.54], [-3.74, 4.9, 25.54], [-2.22, 1.41, 24.74], [-4.37, 3.5, 24.74], [-1.46, 6.53, 24.69], [-4.85, 6.01, 24.75], [-0.99, 4.06, 24.71], [-3.33, 2.51, 23.87], [-1.14, 0.31, 23.9], [-2.84, 0.02, 23.83], [-1.61, 2.78, 23.86], [-15.6, 3.01, 23.82], [-2.77, 4.97, 23.16], [-3.99, 1.13, 23.09], [-0.54, 1.68, 23.02], [-15.48, 2.99, 22.11], [-1.23, 0.28, 22.14], [-3.37, 2.41, 22.07], [-1.63, 2.76, 22.1], [-3.01, 0.16, 22.04], [-1.52, 6.48, 21.39], [-4.44, 3.41, 21.16], [-0.98, 4.01, 21.23], [-5.03, 6.14, 21.07], [-2.22, 1.41, 21.13], [-15.12, -0.6, 20.63], [-2.12, 5.16, 20.48], [-3.79, 4.93, 20.81], [-2.4, 1.42, 19.44], [-4.16, 3.89, 19.46], [-16.41, 4.17, 19.77], [-4.46, 5.81, 19.46], [-1.13, 4.07, 19.49]], "relaxed_positions_A": [[-12.52, 0.81, 6.57], [-13.91, 1.61, 8.87], [-11.13, 0.0, 11.12], [-12.53, 0.82, 13.34], [-13.94, 1.64, 15.58], [-13.92, 0.19, 18.13], [-13.91, 3.22, 6.57], [-15.3, 4.02, 8.87], [-12.52, 2.41, 11.12], [-13.91, 3.24, 13.33], [-15.28, 4.1, 15.61], [-15.32, 2.69, 17.94], [-9.74, 0.81, 6.57], [-11.13, 1.61, 8.87], [-8.35, 0.0, 11.12], [-9.7, 0.81, 13.34], [-11.11, 1.61, 15.53], [-11.08, 0.13, 17.92], [-11.13, 3.22, 6.57], [-12.52, 4.02, 8.87], [-9.74, 2.41, 11.12], [-11.1, 3.24, 13.33], [-12.51, 4.04, 15.56], [-12.58, 2.39, 17.84], [-11.13, -1.6, 6.57], [-12.52, -0.8, 8.87], [-11.13, 4.82, 11.12], [-11.11, -1.57, 13.35], [-12.51, -0.77, 15.64], [-13.79, 5.09, 18.1], [-6.96, 0.81, 6.57], [-8.35, 1.61, 8.87], [-5.57, 0.0, 11.12], [-6.9, 0.8, 13.37], [-8.26, 1.57, 15.59], [-8.43, -0.19, 18.11], [-8.35, 3.22, 6.57], [-9.74, 4.02, 8.87], [-6.96, 2.41, 11.12], [-8.28, 3.22, 13.36], [-9.67, 4.02, 15.58], [-9.67, 2.32, 17.76], [-9.74, 5.63, 6.57], [-9.74, -0.8, 8.87], [-8.35, 4.82, 11.12], [-9.68, 5.64, 13.36], [-9.68, -0.8, 15.62], [-11.14, 4.71, 17.86], [-4.17, 0.81, 6.57], [-5.56, 1.61, 8.87], [-2.78, 0.0, 11.12], [-4.14, 0.81, 13.39], [-5.48, 1.6, 15.69], [-5.61, -0.13, 18.14], [-5.56, 3.22, 6.57], [-6.96, 4.02, 8.87], [-4.17, 2.41, 11.12], [-5.53, 3.22, 13.4], [-6.91, 4.01, 15.7], [-6.99, 2.16, 17.97], [-6.96, 5.63, 6.57], [-6.96, -0.8, 8.87], [-5.57, 4.82, 11.12], [-6.91, 5.63, 13.39], [-6.89, -0.81, 15.7], [-8.35, 4.61, 18.09], [-1.39, 0.81, 6.57], [-2.78, 1.61, 8.87], [0.0, 0.0, 11.12], [-1.39, 0.83, 13.38], [-2.74, 1.65, 15.68], [-2.66, 0.0, 17.94], [-2.78, 3.22, 6.57], [-4.17, 4.02, 8.87], [-1.39, 2.41, 11.12], [-2.78, 3.24, 13.4], [-4.13, 4.05, 15.75], [-4.09, 2.23, 18.16], [-4.17, 5.63, 6.57], [-5.56, 6.43, 8.87], [-2.78, 4.82, 11.12], [-4.16, 5.64, 13.39], [-5.54, 6.42, 15.7], [-5.63, 4.67, 18.06], [-13.91, -1.6, 6.57], [-15.3, -0.8, 8.87], [-13.91, 4.82, 11.12], [-13.91, -1.57, 13.36], [-15.29, -0.73, 15.64], [-15.28, -2.14, 17.97], [-15.3, 0.81, 6.57], [-1.39, 4.02, 8.87], [-13.91, 0.0, 11.12], [-15.33, 0.83, 13.34], [-1.38, 4.09, 15.67], [-1.34, 2.56, 18.06], [-1.39, 5.63, 6.57], [-2.78, 6.43, 8.87], [-15.31, 2.41, 11.12], [-1.39, 5.65, 13.36], [-2.75, 6.46, 15.66], [-2.73, 4.88, 18.25], [-7.29, 1.59, 28.93], [-7.17, 5.84, 29.39], [-6.93, -0.32, 28.92], [-6.68, 3.04, 29.41], [-6.16, 4.57, 29.17], [-8.03, 4.26, 27.73], [-8.86, 0.36, 28.41], [-5.56, 0.88, 28.44], [-5.53, 4.63, 27.48], [-6.19, -0.4, 27.26], [-8.34, 1.69, 27.39], [-6.64, 1.93, 27.29], [-7.88, -0.72, 27.39], [-6.55, 5.75, 26.44], [-9.46, 2.75, 26.56], [-6.09, 3.27, 26.46], [-9.92, 5.18, 26.55], [-7.32, 0.62, 26.36], [-4.77, 1.03, 25.59], [-7.18, 4.36, 25.53], [-8.85, 4.11, 25.52], [-7.33, 0.62, 24.72], [-9.48, 2.71, 24.72], [-6.57, 5.73, 24.67], [-9.95, 5.22, 24.73], [-6.1, 3.26, 24.69], [-8.44, 1.71, 23.9], [-6.24, -0.49, 23.88], [-7.96, -0.76, 23.85], [-6.73, 2.01, 23.85], [-5.43, 4.65, 23.79], [-8.02, 4.25, 23.1], [-9.05, 0.35, 23.02], [-5.63, 0.91, 23.04], [-5.37, 4.68, 22.09], [-6.25, -0.49, 22.12], [-8.38, 1.73, 22.12], [-6.67, 2.01, 22.11], [-7.98, -0.72, 22.08], [-6.64, 5.65, 21.31], [-9.38, 2.79, 21.29], [-6.1, 3.29, 21.21], [-9.98, 5.28, 21.15], [-7.28, 0.65, 21.19], [-4.86, 1.08, 20.67], [-7.21, 4.39, 20.22], [-8.88, 4.13, 20.23], [-7.14, 0.68, 19.47], [-9.86, 2.63, 19.73], [-6.28, 5.94, 19.68], [-9.85, 5.39, 19.41], [-6.07, 3.14, 19.51], [-12.4, 0.79, 28.93], [-12.27, 5.04, 29.39], [-12.03, -1.12, 28.92], [-11.78, 2.24, 29.41], [-11.26, 3.76, 29.17], [-13.13, 3.46, 27.73], [-13.96, -0.44, 28.41], [-10.66, 0.08, 28.44], [-10.63, 3.83, 27.48], [-11.29, -1.2, 27.26], [-13.44, 0.89, 27.39], [-11.74, 1.12, 27.29], [-12.98, -1.52, 27.39], [-11.65, 4.95, 26.44], [-14.56, 1.95, 26.56], [-11.19, 2.46, 26.46], [-15.02, 4.38, 26.55], [-12.42, -0.19, 26.36], [-9.87, 0.22, 25.59], [-12.29, 3.55, 25.53], [-13.95, 3.31, 25.52], [-12.43, -0.19, 24.72], [-14.58, 1.9, 24.72], [-11.67, 4.93, 24.67], [-15.06, 4.42, 24.73], [-11.2, 2.46, 24.69], [-13.55, 0.89, 23.88], [-11.33, -1.27, 23.88], [-13.05, -1.59, 23.82], [-11.85, 1.24, 23.77], [-10.58, 3.84, 23.77], [-13.12, 3.44, 23.25], [-14.19, -0.5, 23.06], [-10.7, 0.12, 23.07], [-10.72, 3.85, 22.05], [-11.37, -1.19, 22.13], [-13.48, 0.77, 22.09], [-11.71, 1.09, 21.97], [-13.15, -1.46, 22.01], [-11.71, 5.13, 21.23], [-14.54, 1.7, 21.2], [-11.04, 2.38, 21.05], [-15.17, 4.46, 21.11], [-12.39, -0.22, 21.09], [-9.81, 0.18, 20.61], [-12.27, 3.57, 20.9], [-13.91, 3.23, 20.9], [-12.39, -0.41, 19.41], [-14.05, 2.12, 19.5], [-12.23, 4.72, 19.61], [-14.62, 3.93, 19.55], [-11.52, 3.04, 19.44], [-2.19, 2.39, 28.93], [-2.07, 6.64, 29.39], [-1.83, 0.49, 28.92], [-1.57, 3.84, 29.41], [-1.06, 5.37, 29.17], [-2.93, 5.06, 27.73], [-3.76, 1.17, 28.41], [-0.46, 1.69, 28.44], [-15.73, 3.03, 27.48], [-1.09, 0.41, 27.26], [-3.24, 2.49, 27.39], [-1.53, 2.73, 27.29], [-2.78, 0.09, 27.39], [-1.44, 6.55, 26.44], [-4.36, 3.56, 26.56], [-0.99, 4.07, 26.46], [-4.81, 5.99, 26.55], [-2.22, 1.42, 26.36], [-14.97, -0.58, 25.59], [-2.08, 5.16, 25.53], [-3.75, 4.91, 25.52], [-2.23, 1.42, 24.72], [-4.37, 3.51, 24.72], [-1.47, 6.54, 24.67], [-4.85, 6.02, 24.73], [-1.0, 4.07, 24.69], [-3.34, 2.52, 23.88], [-1.14, 0.31, 23.88], [-2.86, 0.03, 23.82], [-1.61, 2.8, 23.84], [-15.62, 3.02, 23.78], [-2.8, 4.96, 23.11], [-3.99, 1.14, 23.06], [-0.54, 1.69, 23.02], [-15.51, 3.0, 22.08], [-1.23, 0.32, 22.11], [-3.34, 2.46, 22.1], [-1.61, 2.76, 22.07], [-2.99, 0.13, 22.03], [-1.52, 6.53, 21.35], [-4.37, 3.5, 21.24], [-0.95, 4.0, 21.19], [-5.0, 6.12, 21.07], [-2.26, 1.42, 21.13], [-15.13, -0.57, 20.57], [-2.07, 5.18, 20.42], [-3.71, 4.96, 20.68], [-2.43, 1.44, 19.43], [-4.22, 3.81, 19.46], [-16.36, 4.2, 19.74], [-4.47, 5.86, 19.41], [-1.11, 4.04, 19.45]], "largest_force_eV_per_A": 0.032}, "notes_on_the_results": {"warnings": ["Alone, the slab of HfB₁₂ has rearranged, moving an atom of B by 1.8 Å. Its bare levels are that slab's, and the work is measured against it."]}, "run_times": ["structure search with the learned potential PET-MAD and D3 (258 atoms): 1,018 s on 16 vCPUs (AMD EPYC).", "r²SCAN+rVV10 relaxation of a slab in our DFT code, 8 runs (102 to 258 atoms): 148 to 1,668 s each on 16 vCPUs (Intel Xeon).", "r²SCAN+rVV10 single point of a slab in our DFT code, 7 runs (102 to 258 atoms): 77 to 968 s each on 16 vCPUs (Intel Xeon)."]}